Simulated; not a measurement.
{"material": "rutile TiO₂ with 1 B for Ti and 1 interstitial H in 16 formula units, in the lowest arrangement found, stress-free", "wanted": "its energy against competing phases", "series": ["rutile TiO₂ with 1 M for Ti and 1 interstitial H in 16 formula units, in the lowest arrangement found, stress-free: M changes", "rutile TiO₂ with n times 1 B for Ti and 1 interstitial H, in the lowest arrangement found, stress-free: the share changes", "rutile TiO₂ with 1 B for Ti in 16 formula units, made neutral, in the lowest arrangement found, stress-free: what makes it neutral changes"], "method": "Plane-wave PAW DFT in VASP 6.6.1 (a patched build, r10), at 0 K and without spin, in a neutral periodic cell, Ti₁₅BHO₃₂. It has a cutoff of 600 eV, mostly the GW potentials, a correction for Pulay stress, and 8 k-points, moved a quarter of a step off Γ. The learned potential PET-MAD relaxed all 10 distinct arrangements of the added and missing atoms. It then searched for distortions from 214 shaken starts, and PBEsol relaxed its lowest 4 minima and went on from the lowest. The arrangements had two searches, of which the second and longer favoured symmetric ones, and replaced the first only if PBEsol put it 3 meV per formula unit lower. Each functional relaxed the atoms and the lattice itself, and went on downhill wherever a vibration at Γ was unstable, alone or with a strain, whose stiffness was taken from the learned potential. So only distortions with this cell's period were tried. Each other phase has its own search and relaxations, in a cell and on a k-mesh of its own. HSE06's energies are for the r²SCAN+rVV10 structures, as PBEsol's on a fine k-mesh plus the hybrid's change from it on a coarse one.", "definitions": "A formula unit is that of the undoped host, TiO₂, with its share of any added or missing atoms. Energies have no zero-point or thermal part, and no surfaces. A cell's framework is the bonds of the cations on Ti's sites, up to 1.3 times each one's mean length. The cell counts as its phase while it keeps most of the ideal framework's bonds, gains few others, and keeps roughly its shape, so it may be tilted, distorted, or rebuilt around a dopant. Coordinations are Hoppe's effective ones.", "known_errors": ["Against measurements, where the first method is judged by marks that were set beforehand.", "The enthalpy from undoped rutile to anatase, brookite and α-PbO₂-type TiO₂, in r²SCAN+rVV10, PBEsol, the LDA and HSE06: 3 changes are off by 169%, 287%, 240% and 305% of their mean size (mark 50%); the sign is right in 0, 0, 0 and 0 of 3 (mark 100%). That misses.", "Every method here puts undoped anatase, brookite and α-PbO₂-type TiO₂ below rutile, though all three are measured to lie above it.", "In four cases, finer k-meshes moved these energies by up to 1.5 meV per formula unit (6% of that difference), and HSE06's by up to 4 meV (1% of that one).", "A doped cell is one arrangement, and not an average over them. So the arrangement, and the cell's shape, can decide the sign of a change, and of a trend with the share.", "The learned potential slightly favours polar forms. Of the first 135 cells that were searched again from another seed, two ended lower, by 1 and 4 meV per formula unit. "], "the anatase phase's energy over the rutile one's, in meV per formula unit": {"r²SCAN+rVV10": 19.3, "PBEsol": -36.9, "LDA": -11.3, "HSE06": -61.5, "methods_agree_on_the_sign": "no"}, "changes": {"from": "rutile TiO₂, stress-free", "the anatase phase's energy over the rutile one's, in meV per formula unit": {"r²SCAN+rVV10": 23.6, "PBEsol": 25.9, "LDA": 23.3, "HSE06": 29.8, "methods_agree_on_the_sign": "yes"}}, "each_phase_in_r²SCAN+rVV10": {"rutile": {"space_group": "P1", "a_b_c_A": [4.58, 4.628, 2.934], "volume_per_formula_unit_A3": 31.09, "mean_bond_A_and_coordination": {"Ti": [1.948, 5.8], "B": [1.39, 3.0], "H": [0.981, 1.0]}, "framework's_bonds": {"ideal": 96, "lost": 3, "new": 0}, "largest_shift_from_an_ideal_site_A": 1.17, "HSE06_gap_eV": 3.51}, "anatase": {"space_group": "P1", "a_b_c_A": [3.78, 3.768, 9.515], "volume_per_formula_unit_A3": 33.88, "mean_bond_A_and_coordination": {"Ti": [1.942, 5.9], "B": [1.377, 3.0], "H": [0.996, 1.0]}, "framework's_bonds": {"ideal": 96, "lost": 3, "new": 0}, "largest_shift_from_an_ideal_site_A": 1.13, "HSE06_gap_eV": 3.68}}, "run_times": ["a search with the learned potential PET-MAD, 2 runs (49 atoms): 378 to 447 s each on 16 vCPUs (AMD EPYC).", "a search with the learned potential PET-MAD, 2 runs (49 atoms): 299 to 405 s each on 32 vCPUs (AMD EPYC, Intel Xeon).", "PBEsol relaxation in VASP, 10 runs (49 atoms): 152 to 891 s each on 32 vCPUs (AMD EPYC, Intel Xeon).", "PBEsol forces on displaced atoms in VASP, 36 runs (49 atoms): 969 to 3,642 s each on 32 vCPUs (AMD EPYC, Intel Xeon).", "r²SCAN+rVV10 relaxation in VASP, 4 runs (49 atoms): 654 to 1,969 s each on 32 vCPUs (AMD EPYC, Intel Xeon).", "PBEsol permittivity and Born charges by perturbation theory in VASP, 3 runs (49 atoms): 2,440 to 3,478 s each on 32 vCPUs (AMD EPYC, Intel Xeon).", "r²SCAN+rVV10 forces on displaced atoms in VASP, 18 runs (49 atoms): 814 to 2,052 s each on 32 vCPUs (AMD EPYC, Intel Xeon).", "r²SCAN+rVV10 relaxation under constant forces in VASP, 4 runs (49 atoms): 1,384 to 2,402 s each on 32 vCPUs (AMD EPYC).", "r²SCAN+rVV10 levels on a fine mesh in VASP (49 atoms): 965 s on 32 vCPUs (AMD EPYC).", "PBEsol relaxation under constant forces in VASP, 2 runs (49 atoms): 535 to 1,226 s each on 32 vCPUs (AMD EPYC, Intel Xeon).", "PBEsol levels on a fine mesh in VASP, 3 runs (49 atoms): 585 to 912 s each on 32 vCPUs (AMD EPYC, Intel Xeon).", "LDA relaxation in VASP, 2 runs (49 atoms): 365 to 749 s each on 32 vCPUs (AMD EPYC).", "LDA forces on displaced atoms in VASP, 9 runs (49 atoms): 285 to 2,099 s each on 32 vCPUs (AMD EPYC, Intel Xeon).", "LDA permittivity and Born charges by perturbation theory in VASP (49 atoms): 2,658 s on 32 vCPUs (AMD EPYC).", "LDA relaxation under constant forces in VASP, 2 runs (49 atoms): 587 to 617 s each on 32 vCPUs (AMD EPYC).", "LDA levels on a fine mesh in VASP (49 atoms): 524 s on 32 vCPUs (Intel Xeon).", "HSE06 single point in VASP, 2 runs (49 atoms): 988 to 1,653 s each on 32 vCPUs (Intel Xeon).", "dielectric-dependent hybrid single point in VASP (49 atoms): 1,402 s on 32 vCPUs (AMD EPYC)."]}